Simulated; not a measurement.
{"formula": "Sr5P3H", "space_group": "P6_3/mcm", "property": "relaxed structure and formation energy", "method": {"name": "r²SCAN+rVV10", "program": "dft"}, "notes": ["A learned potential took the relaxation's first steps, and DFT finished it. No distortion of lower symmetry was looked for, except any that an order of spins or orbitals brings, so the crystal may be unstable against one.", "The hull is built from a list of measured and predicted phases of these elements, in the same method. Most of those were relaxed by a learned potential and then loosely by DFT, which in a few left the potential's cell as it was.", "A label such as Sr1 counts that element's sites, in the structure's order.", "The formation energy is relative to fcc Sr (ferromagnetic in r²SCAN+rVV10, unlike the real metal; the moments lower that metal by about 8 meV per Sr atom), black P (measured enthalpies usually start from red P or else from white P, which lies higher) and H₂ molecules.", "Our list of phases has no other structure of this formula, so none was compared.", "The gap in r²SCAN+rVV10 is typically 20 to 30% too narrow, by our tests."], "values": {"formation_energy_eV_per_atom": -1.223, "energy_above_hull_meV_per_atom": 0, "cohesive_energy_eV_per_atom": 3.74, "band_gap_eV": 1.17, "gap_is_direct": false, "least_direct_gap_eV": 1.26, "density_g_per_cm3": 3.83, "volume_Å3_per_atom": 25.62, "magnetic_order": "none", "dimensions_of_bonding": 3, "is_polar": false, "nearest_neighbours_Å": {"Sr–H": 2.8, "Sr–P": 3.0}, "neighbours": {"Sr1": "6 P at 3.21 Å [SrP₆ octahedron, angles 76 to 99°]", "Sr2": "2 H at 2.80 Å and 5 P (2 at 3.00, 1 at 3.13 and 2 at 3.70 Å) [distorted SrH₂P₅ pentagonal bipyramid]", "P": "9 Sr (7 at 3.00 to 3.21 and 2 at 3.70 Å)", "H": "6 Sr at 2.80 Å"}, "shortest_distances_of_other_pairs_Å": {"Sr–Sr": 3.49}, "lowest_mixture_of_other_formulas": [{"formula": "Sr3P2", "space_group": "I-42d", "share_of_atoms": 0.556, "formation_energy_eV_per_atom": -1.271, "structure_is_from": "the Materials Project"}, {"formula": "Sr2PH", "space_group": "P2_1/c", "share_of_atoms": 0.444, "formation_energy_eV_per_atom": -1.081, "structure_is_from": "Alexandria"}], "energy_above_that_mixture_meV_per_atom": -36}, "structure": {"cell": {"a": 8.74, "c": 6.971}, "sites": [["Sr", "4d", "1/3", "2/3", 0], ["Sr", "6g", 0.2506, 0, 0.25], ["P", "6g", 0.6082, 0, 0.25], ["H", "2b", 0, 0, 0]], "relaxed_in": "r²SCAN+rVV10", "before_relaxation": {"source": "a guess, made by putting other elements into another crystal's structure, and relaxing or resizing it with learned potentials", "space_group": "P6_3/mcm", "cell": {"a": 8.788, "c": 6.981}, "sites": [["Sr", "4d", "1/3", "2/3", 0], ["Sr", "6g", 0.2514, 0, 0.25], ["P", "6g", 0.6104, 0, 0.25], ["H", "2b", 0, 0, 0]]}}, "notes_on_the_results": {"notes": ["Through its 6 P, Sr1 shares faces with 8 Sr, edges with 3 Sr, and corners with 18 Sr (Sr–P–Sr 128 to 146°). Through its 5 P and 2 H, Sr2 shares faces with 10 Sr, edges with 2 Sr, and corners with 16 Sr.", "The relaxed crystal is itself among the listed phases, one built by analogy with a form of Sr₅As₃H.", "No moments survive from a start with parallel spins.", "The band gap is indirect, from Γ to a point near k = (0.33, 0.27, 0). The least direct gap lies at Γ. Here k is in the reciprocal axes of the conventional cell."], "on_the_method": {"known_error": "On compounds with a large volume per atom in our tests, it missed measured formation enthalpies by 0.06 eV per atom and volumes by 1.7% on average. Its competing phases and elements may have used any of our builds. Put on one zero, their energies agreed within 0.13 meV per atom in nine of ten, but about one magnetic run in fifty ended in another state."}}, "run_times": {"relaxation_and_ground_state": ["The learned potential PET-MAD, first guess at the structure, which DFT may not use (18 atoms): 9 s on 4 vCPUs (Intel Xeon).", "r²SCAN+rVV10 single point (18 atoms, 36 k-points, spin-polarised): 27 s on 4 vCPUs (Intel Xeon).", "r²SCAN+rVV10 relaxation, 2 runs (18 atoms): 6 s (36 k-points, 6 steps) and 11 s (150 k-points, 2 steps) on 16 vCPUs.", "r²SCAN+rVV10 single point with band energies (18 atoms, 36 k-points, bands at 40 k-points): 29 s on 16 vCPUs (AMD EPYC).", "r²SCAN+rVV10 single point with band energies (18 atoms, 36 k-points, bands at 11 k-points): 22 s on 4 vCPUs (Intel Xeon).", "Together these used 16 vCPU-minutes."]}}